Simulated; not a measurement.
{"formula": "CaMn3Ge2", "space_group": "P6_3/mmc", "property": "plasma frequency and Fermi velocity", "method": {"name": "r²SCAN", "program": "The DFT code and BoltzTraP2 26.3.1", "known_error": "In our tests on 28 metals, its plasma frequencies missed the measured ones by 13% in the median and were mostly too high, most of all in the magnets Fe and FeSn, at 1.7 and 2.6 times the measured."}, "notes": ["BoltzTraP2 interpolated the bands from 3410 irreducible k-points. The sums over the Fermi surface are at 300 K, without spin–orbit coupling. The plasma frequency is Drude's, unscreened. All electrons are taken to have one mean free path λ, which isn't calculated. Correlations that make electrons heavier are left out.", "These are the figures of the magnetic order that is given, and can change much with that order.", "The remaining notes are on the crystal's structure and ground state.", "r²SCAN can give a metal moments that are too large, or that the real one lacks, and can choose the wrong order.", "r²SCAN's large moments on Mn made several metals' volumes over 5% too large in our tests."], "values": {"plasma_frequency_eV": 3.31, "rms_fermi_velocity_1e5_m_per_s": 3.95, "resistivity_times_mean_free_path_1e-16_ohm_m2": 21.2, "lowest_plasma_frequency_eV": 3.24, "highest_plasma_frequency_eV": 3.46, "resistivity_times_mean_free_path_along_best_axis_1e-16_ohm_m2": 19.5, "resistivity_times_mean_free_path_along_worst_axis_1e-16_ohm_m2": 22.1, "spin_polarisation_of_current_percent": 42}, "structure": {"cell": {"a": 4.267, "c": 14.163}, "sites": [["Ca", "2b", 0, 0, 0.25], ["Mn", "2a", 0, 0, 0], ["Mn", "4f", "1/3", "2/3", 0.0744], ["Ge", "4f", "1/3", "2/3", 0.6145]], "relaxed_in": "r²SCAN", "starting_structure": "a calculated one from the Alexandria database"}, "ground_state": {"method": "r²SCAN", "program": "dft", "energy_above_hull_meV_per_atom": 62, "magnetic_order": "ferrimagnetic"}, "notes_on_the_results": {"notes": ["The plasma frequency is 3.24 eV in the ab plane and 3.46 along c, with a root mean square of 3.31.", "The resistivity times λ is 22.1 × 10⁻¹⁶ Ω m² in the ab plane and 19.5 along c, with a harmonic mean of 21.2.", "The mean plasma frequency is 2.79 eV for the majority spin and 1.79 eV for the minority spin, which add in squares. In these sums the two spins have 0.18 and 0.32 states per eV and atom, with root-mean-square velocities of 5.57 and 2.66 × 10⁵ m/s. With one relaxation time, the current's spin polarisation is 42%, in favour of the majority spin."]}, "run_times": {"this_property": ["r²SCAN single point with band energies, 18 runs (12 atoms, 576 k-points, spin-polarised): from 28 s (bands at 81 k-points) to 1.7 min (bands at 546 k-points) on 16 vCPUs, summing to 20 min.", "BoltzTraP2, band interpolation and Boltzmann transport, 5 runs (12 atoms): from 8 s (15 bands, 48 irreducible k-points) to 20 s (14 bands, 1,232 irreducible k-points) on 4 vCPUs (AMD EPYC), summing to 56 s.", "BoltzTraP2, band interpolation and Boltzmann transport (12 atoms, 15 bands, 3,410 irreducible k-points): 68 s on 32 vCPUs (AMD EPYC).", "Together these used 6.0 vCPU-hours."]}}